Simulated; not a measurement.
{"formula": "Sc4Au3Sn", "space_group": "R-3m", "property": "orbital make-up of the electronic states", "method": {"name": "r²SCAN, with Löwdin's projections of the states", "program": "our DFT code", "known_error": "In our tests on 61 crystals, our DFT code and VASP agreed within 0.05 eV on a centre and 1 point on a share nine times in ten, but another choice of orbitals often changes a share by 10 to 60% of itself, and typically moves a centre by 0.1 eV, or by 0.3 for an early metal's d and 0.7 for a metal's p."}, "notes": ["Our DFT code projects the states on free atoms' orbitals, made orthogonal by Löwdin's method, and our own script averages over energy, so counts and shares are approximate.", "A shell's centre is the mean energy of the middle 80% of its filled states, over all its element's atoms, and its marks are the means around their 10% and 90% points. Its count includes its share of the bonds, so a formally empty shell has one too.", "Energies are from the Fermi level, and states are counted down to −12 eV, or −17 for Sc 3d, Sn 5s and Sn 5p. A shell may have gaps between its marks, so its centre is a mean and needn't be a level. Weight in a distant band can pull a mark far out, and the centre too.", "Densities of states are of both spins, and are converged to about 5%, except beside narrow peaks and in dips. Those at the Fermi level are averaged over about 0.1 eV, so beside a steep edge they take in its tail.", "The rest of the states lies in shells that aren't named, such as most elements' outer s, or in no orbital, as between the atoms. Most metals' empty p shells aren't projected on, so their neighbours' counts and shares take in part of that weight.", "The d shell of Sc is wide enough to take in part of the neighbours' states, so its weight in the filled states and at the Fermi level can be too high.", "These states are calculated without spin–orbit coupling, which would split Au 5d and Sn 5p."], "structure": {"cell": {"a": 4.808, "c": 24.451}, "sites": [["Sc", "6c", 0, 0, 0.1206], ["Sc", "6c", 0, 0, 0.3732], ["Au", "3a", 0, 0, 0], ["Au", "6c", 0, 0, 0.2594], ["Sn", "3b", 0, 0, 0.5]], "relaxed_in": "r²SCAN", "starting_structure": "a calculated one from the Alexandria database"}, "values": {"filled_shells": {"Sc 3d": {"electrons_per_atom": 1.9, "centre_eV": -2.26, "lower_mark_eV": -5.7, "upper_mark_eV": -0.2}, "Au 5d": {"electrons_per_atom": 9.6, "centre_eV": -5.1, "lower_mark_eV": -5.9, "upper_mark_eV": -4.0}, "Sn 5s": {"electrons_per_atom": 1.5, "centre_eV": -7.87, "lower_mark_eV": -8.9, "upper_mark_eV": -4.3}, "Sn 5p": {"electrons_per_atom": 3.5, "centre_eV": -2.58, "lower_mark_eV": -5.3, "upper_mark_eV": -1.0}}, "states_at_the_fermi_level_per_eV_per_atom": 0.48, "mean_states_per_eV_per_atom_in_ranges_from_the_fermi_level": {"−1.5 to 0 eV": 0.48, "−0.3 to 0 eV": 0.7, "0 to 0.3 eV": 0.44, "0 to 1.5 eV": 1.08}, "shares_at_the_fermi_level_percent": {"Sc 3d": 68, "Sn 5p": 6, "Au 5d": 6, "the rest": 20}, "states_at_the_fermi_level_per_eV_per_atom_of_its_element": {"Sc 3d": 0.65, "Au 5d": 0.075, "Sn 5s": 0.011, "Sn 5p": 0.23}}, "ground_state": {"method": "r²SCAN", "program": "our DFT code", "energy_above_hull_meV_per_atom": 50, "magnetic_order": "none"}, "notes_on_the_results": {"notes": ["Within 1.5 eV of the Fermi level the density of states, per eV and atom and averaged over about 0.1 eV, is highest (1.80) at the upper end of that range. Within 1.5 eV of the Fermi level it is lowest (0.19) at −1.20 eV."]}, "run_times": {"this_property": ["Our DFT code, r²SCAN single point with density of states (8 atoms, 9×9×9 k-mesh, 16×16×16 k-mesh for the density of states): 27 s on 16 vCPUs (AMD EPYC)."]}}